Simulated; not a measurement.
{"formula": "La4N2Te3", "space_group": "Pnma", "property": "effective masses", "method": {"name": "r²SCAN+rVV10 without spin–orbit coupling or phonons, as the bare bands' conductivity masses, averaged over each edge's carriers at 300 K", "program": "The DFT code and BoltzTraP2 26.3.1", "known_error": "In our tests against HSE06 with spin–orbit coupling, r²SCAN's mean masses were 8% off for the electrons of 12 semiconductors and 13% off for the holes of nine, which were mostly too light."}, "notes": ["A carrier's mass is the harmonic mean over directions.", "The distance to the next band is the least at one k-point, among the states within 0.1 eV of the edge.", "Spin–orbit coupling on its heavy atoms can change the masses markedly.", "Coordinates of k are in the reciprocal axes of the conventional cell.", "The remaining notes are on the crystal's structure and ground state.", "Without spin–orbit coupling, a narrow gap in r²SCAN+rVV10 of a compound of Sb, Te, Hg or Tl can be too wide as well as too narrow."], "caution": "The crystal's structure or ground state is in some doubt; see the notes after the results.", "structure": {"cell": {"a": 7.476, "b": 11.813, "c": 11.641}, "sites": [["La", "4c", 0.0885, 0.25, 0.1589], ["La", "4c", 0.2217, 0.25, 0.5297], ["La", "8d", 0.1479, 0.0508, 0.8906], ["N", "8d", 0.0553, 0.6218, 0.9664], ["Te", "4c", 0.4185, 0.25, 0.7701], ["Te", "8d", 0.0684, 0.5769, 0.6359]], "relaxed_in": "r²SCAN+rVV10", "starting_structure": "a calculated one from the Materials Project"}, "values": {"electron_mass_mₑ": 0.8, "electron_masses_by_direction_mₑ": {"along c": 0.71, "along a": 0.78, "along b": 0.93}, "electron_density_of_states_mass_mₑ": 1.2, "effective_density_of_conduction_states_at_300_K_per_cm3": 3.4e+19, "conduction_bottom_at": "near k = (0.36, 0, 0)", "distance_to_the_next_conduction_band_eV": 0.0, "hole_mass_mₑ": 0.59, "hole_masses_by_direction_mₑ": {"along a": 0.22, "along c": 2.7, "along b": 4.2}, "hole_density_of_states_mass_mₑ": 1.4, "effective_density_of_valence_states_at_300_K_per_cm3": 4.1e+19, "valence_top_at": "Γ", "distance_to_the_next_valence_band_eV": 0.0}, "ground_state": {"method": "r²SCAN+rVV10", "program": "dft", "energy_above_hull_meV_per_atom": 0, "magnetic_order": "none"}, "notes_on_the_results": {"notes": ["The remaining notes are on the crystal's structure and ground state.", "Learned potentials relaxed some other structures of this formula and put them higher, and DFT didn't calculate them, so one may still be lower."]}, "run_times": {"this_property": ["r²SCAN+rVV10 single point with band energies, 6 runs (36 atoms, 12 k-points): from 32 s (bands at 16 k-points) to 4.2 min (bands at 320 k-points) on 16 vCPUs (AMD EPYC), summing to 16 min.", "BoltzTraP2, band interpolation and Boltzmann transport (36 atoms, 7 bands, 583 irreducible k-points): 7 s on 4 vCPUs (AMD EPYC).", "Together these used 4.3 vCPU-hours."]}}